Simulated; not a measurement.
{"formula": "Lu5Ge3C", "space_group": "P6_3/mcm", "property": "plasma frequency and Fermi velocity", "method": {"name": "r²SCAN", "program": "The DFT code and BoltzTraP2 26.3.1", "known_error": "In our tests on 28 metals, its plasma frequencies missed the measured ones by 13% in the median and were mostly too high, most of all in the magnets Fe and FeSn, at 1.7 and 2.6 times the measured."}, "notes": ["BoltzTraP2 interpolated the bands from 2100 irreducible k-points. The sums over the Fermi surface are at 300 K, without spin–orbit coupling. The plasma frequency is Drude's, unscreened. All electrons are taken to have one mean free path λ, which isn't calculated. Correlations that make electrons heavier are left out."], "structure": {"cell": {"a": 8.233, "c": 6.282}, "sites": [["Lu", "4d", "1/3", "2/3", 0], ["Lu", "6g", 0.2204, 0, 0.25], ["Ge", "6g", 0.5906, 0, 0.25], ["C", "2b", 0, 0, 0]], "relaxed_in": "r²SCAN", "starting_structure": "a calculated one from the Materials Project"}, "values": {"plasma_frequency_eV": 2.19, "rms_fermi_velocity_1e5_m_per_s": 2.44, "resistivity_times_mean_free_path_1e-16_ohm_m2": 27.8, "lowest_plasma_frequency_eV": 1.42, "highest_plasma_frequency_eV": 3.23, "resistivity_times_mean_free_path_along_best_axis_1e-16_ohm_m2": 14.3, "resistivity_times_mean_free_path_along_worst_axis_1e-16_ohm_m2": 52.1}, "ground_state": {"method": "r²SCAN", "program": "dft", "energy_above_hull_meV_per_atom": 6, "magnetic_order": "none"}, "notes_on_the_results": {"notes": ["The plasma frequency is 1.42 eV in the ab plane and 3.23 along c, with a root mean square of 2.19. On their own k-mesh, these sums have 0.64 states per eV and atom at the Fermi level.", "The resistivity times λ is 52.1 × 10⁻¹⁶ Ω m² in the ab plane and 14.3 along c, with a harmonic mean of 27.8."]}, "run_times": {"this_property": ["r²SCAN single point with band energies, 16 runs (18 atoms, 175 k-points): from 17 s (bands at 35 k-points) to 68 s (bands at 420 k-points) on 16 vCPUs (AMD EPYC), summing to 12 min.", "BoltzTraP2, band interpolation and Boltzmann transport, 6 runs (18 atoms): from 3 s (9 bands, 35 irreducible k-points) to 49 s (9 bands, 2,100 irreducible k-points) on 4 vCPUs (Intel Xeon), summing to 72 s.", "Together these used 3.2 vCPU-hours."]}}